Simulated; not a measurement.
{"series": "the step X• + H₂ → X–H + H (X is the site's own atom), at the dangling bonds in a stack of SiO₂ on 3C-SiC(001)", "what_changes": "the site", "about": "These values are gathered from the members' own records, and the series may have further members that aren't given here. A pair of members is compared in the methods that have both. The methods disagree on it if two put it in opposite orders, each by more than any stated margin, and it's otherwise too close to tell if one is within that margin. Signs are counted likewise. A percentage is null where the mean size is within the margin. Agreement between methods doesn't show that they're right.", "quantities": [{"quantity": "the barrier from the start, in eV", "methods_and_checks": ["Plane-wave PAW DFT, with waves that fade out about a cutoff of 510 eV and end at 561, the one k-point (¼, ¼, ¼) and 0.01 eV of Gaussian smearing. A learned potential proposed each route, and r²SCAN and HSE06 each relaxed its ends and its elastic band, unless a member's note says otherwise. The other hybrids are single points on HSE06's path, and the other functionals on r²SCAN's. Each member has its own lowest route, so the partner atoms can differ, as well as what the series changes. A route has a start and an end. Each is this route's own local minimum, with the reactants or the products side by side, and their lowest form can lie well under it. A site alone was relaxed once from the clean stack's structure, with no search for lower forms. Against 10 measured activation energies of H₂'s reaction with dangling bonds and of the H's loss, with zero-point terms, HSE06 was 0.35 eV off on average (16% of their size). That missed our marks, but beat predicting no change between like cases. The others' mean misses were: HISS 0.36 eV (17%), r²SCAN 0.39 eV (18%). At the Si and Ge of a channel, its barriers counted from H₂ in the gas were on average 0.33 eV too low (21%), and its energies to free an H atom 0.48 eV too high (18%). Some of the measured barriers count from H₂ dissolved in the oxide, which could move that first error by 0.1 eV (6%) either way. Those are all in Si, SiGe, SiC or SiO₂, and no other material's, passivant's or step's energy was checked."], "members": [{"member": "a dangling bond on Si, backed by two C and one O, at H170, 0.7 Å into the 3C-SiC from interface 1, 3C-SiC(001) under SiO₂", "note": "In r²SCAN the end lies under 0.03 eV below the top, and so is hardly a minimum.", "HSE06": 0.7, "HISS": 0.68, "LC-ωPBE": 0.69, "r²SCAN": 0.69, "r²SCAN+rVV10": 0.69, "RPBE": 0.86}, {"member": "a dangling bond on Si, backed by two C and one O, at H171, 0.8 Å into the 3C-SiC from interface 1, 3C-SiC(001) under SiO₂", "note": "In HSE06 an atom over 5 Å away moves by over 0.4 Å between the ends, so the energies may include a change in the stack itself. In r²SCAN another route's start, with the reactants placed otherwise, lies 0.76 eV under this one's, so the barrier from there is that much higher. In r²SCAN another route's end, with the products placed otherwise, lies 0.32 eV under this one's, so the barrier from there is that much higher.", "HSE06": 0.69, "HISS": 0.68, "LC-ωPBE": 0.69, "r²SCAN": 0.71, "r²SCAN+rVV10": 0.72, "RPBE": 0.87}, {"member": "a dangling bond on Si, backed by two C and one O, at H172, 0.8 Å into the 3C-SiC from interface 2, 3C-SiC(001) under SiO₂", "HSE06": 1.28, "HISS": 1.22, "LC-ωPBE": 1.26, "r²SCAN": 1.27, "r²SCAN+rVV10": 1.27, "RPBE": 1.57}], "agreement": {"margin": 0.05, "all methods": {"on_each_member's_sign": {"agree": 3, "disagree": 0}, "on_each_pair's_order": {"agree": 2, "disagree": 0, "too_close_to_tell": 1}}, "HISS against HSE06": {"on_each_member's_sign": {"agree": 3, "disagree": 0}, "on_each_pair's_order": {"agree": 2, "disagree": 0, "too_close_to_tell": 1}, "mean_difference": -0.03, "mean_absolute_difference_as_percent_of_the_mean_size": 3.4, "mean_absolute_difference_in_changes_between_members_as_percent_of_their_mean_size": 8.5}, "LC-ωPBE against HSE06": {"on_each_member's_sign": {"agree": 3, "disagree": 0}, "on_each_pair's_order": {"agree": 2, "disagree": 0, "too_close_to_tell": 1}, "mean_difference": -0.01, "mean_absolute_difference_as_percent_of_the_mean_size": 1.1, "mean_absolute_difference_in_changes_between_members_as_percent_of_their_mean_size": 3.4}, "r²SCAN against HSE06": {"on_each_member's_sign": {"agree": 3, "disagree": 0}, "on_each_pair's_order": {"agree": 2, "disagree": 0, "too_close_to_tell": 1}, "mean_difference": 0.0, "mean_absolute_difference_as_percent_of_the_mean_size": 1.5, "mean_absolute_difference_in_changes_between_members_as_percent_of_their_mean_size": 5.1}, "r²SCAN+rVV10 against HSE06": {"on_each_member's_sign": {"agree": 3, "disagree": 0}, "on_each_pair's_order": {"agree": 2, "disagree": 0, "too_close_to_tell": 1}, "mean_difference": 0.00333, "mean_absolute_difference_as_percent_of_the_mean_size": 1.9, "mean_absolute_difference_in_changes_between_members_as_percent_of_their_mean_size": 6.8}, "RPBE against HSE06": {"on_each_member's_sign": {"agree": 3, "disagree": 0}, "on_each_pair's_order": {"agree": 2, "disagree": 0, "too_close_to_tell": 1}, "mean_difference": 0.21, "mean_absolute_difference_as_percent_of_the_mean_size": 23.6, "mean_absolute_difference_in_changes_between_members_as_percent_of_their_mean_size": 22.0}}}, {"quantity": "the reverse barrier, in eV", "methods_and_checks": ["Plane-wave PAW DFT, with waves that fade out about a cutoff of 510 eV and end at 561, the one k-point (¼, ¼, ¼) and 0.01 eV of Gaussian smearing. A learned potential proposed each route, and r²SCAN and HSE06 each relaxed its ends and its elastic band, unless a member's note says otherwise. The other hybrids are single points on HSE06's path, and the other functionals on r²SCAN's. Each member has its own lowest route, so the partner atoms can differ, as well as what the series changes. A route has a start and an end. Each is this route's own local minimum, with the reactants or the products side by side, and their lowest form can lie well under it. A site alone was relaxed once from the clean stack's structure, with no search for lower forms. Against 10 measured activation energies of H₂'s reaction with dangling bonds and of the H's loss, with zero-point terms, HSE06 was 0.35 eV off on average (16% of their size). That missed our marks, but beat predicting no change between like cases. The others' mean misses were: HISS 0.36 eV (17%), r²SCAN 0.39 eV (18%). At the Si and Ge of a channel, its barriers counted from H₂ in the gas were on average 0.33 eV too low (21%), and its energies to free an H atom 0.48 eV too high (18%). Some of the measured barriers count from H₂ dissolved in the oxide, which could move that first error by 0.1 eV (6%) either way. Those are all in Si, SiGe, SiC or SiO₂, and no other material's, passivant's or step's energy was checked."], "members": [{"member": "a dangling bond on Si, backed by two C and one O, at H170, 0.7 Å into the 3C-SiC from interface 1, 3C-SiC(001) under SiO₂", "note": "In r²SCAN the end lies under 0.03 eV below the top, and so is hardly a minimum.", "HSE06": 0.05, "HISS": 0.11, "LC-ωPBE": 0.14, "r²SCAN": 0.02, "r²SCAN+rVV10": 0.02, "RPBE": 0.01}, {"member": "a dangling bond on Si, backed by two C and one O, at H171, 0.8 Å into the 3C-SiC from interface 1, 3C-SiC(001) under SiO₂", "note": "In HSE06 an atom over 5 Å away moves by over 0.4 Å between the ends, so the energies may include a change in the stack itself. In r²SCAN another route's start, with the reactants placed otherwise, lies 0.76 eV under this one's, so the barrier from there is that much higher. In r²SCAN another route's end, with the products placed otherwise, lies 0.32 eV under this one's, so the barrier from there is that much higher.", "HSE06": 0.04, "HISS": 0.11, "LC-ωPBE": 0.12, "r²SCAN": 0.04, "r²SCAN+rVV10": 0.04, "RPBE": 0.0}, {"member": "a dangling bond on Si, backed by two C and one O, at H172, 0.8 Å into the 3C-SiC from interface 2, 3C-SiC(001) under SiO₂", "HSE06": 0.14, "HISS": 0.18, "LC-ωPBE": 0.21, "r²SCAN": 0.05, "r²SCAN+rVV10": 0.06, "RPBE": 0.12}], "agreement": {"margin": 0.05, "all methods": {"on_each_member's_sign": {"agree": 0, "disagree": 0, "too_close_to_tell": 3}, "on_each_pair's_order": {"agree": 0, "disagree": 0, "too_close_to_tell": 3}}, "HISS against HSE06": {"on_each_member's_sign": {"agree": 1, "disagree": 0, "too_close_to_tell": 2}, "on_each_pair's_order": {"agree": 2, "disagree": 0, "too_close_to_tell": 1}, "mean_difference": 0.0567, "mean_absolute_difference_as_percent_of_the_mean_size": 73.9, "mean_absolute_difference_in_changes_between_members_as_percent_of_their_mean_size": 30.0}, "LC-ωPBE against HSE06": {"on_each_member's_sign": {"agree": 1, "disagree": 0, "too_close_to_tell": 2}, "on_each_pair's_order": {"agree": 2, "disagree": 0, "too_close_to_tell": 1}, "mean_difference": 0.08, "mean_absolute_difference_as_percent_of_the_mean_size": 104.3, "mean_absolute_difference_in_changes_between_members_as_percent_of_their_mean_size": 20.0}, "r²SCAN against HSE06": {"on_each_member's_sign": {"agree": 0, "disagree": 0, "too_close_to_tell": 3}, "on_each_pair's_order": {"agree": 0, "disagree": 0, "too_close_to_tell": 3}, "mean_difference": -0.04, "mean_absolute_difference_as_percent_of_the_mean_size": 52.2, "mean_absolute_difference_in_changes_between_members_as_percent_of_their_mean_size": 90.0}, "r²SCAN+rVV10 against HSE06": {"on_each_member's_sign": {"agree": 1, "disagree": 0, "too_close_to_tell": 2}, "on_each_pair's_order": {"agree": 0, "disagree": 0, "too_close_to_tell": 3}, "mean_difference": -0.0367, "mean_absolute_difference_as_percent_of_the_mean_size": 47.8, "mean_absolute_difference_in_changes_between_members_as_percent_of_their_mean_size": 80.0}, "RPBE against HSE06": {"on_each_member's_sign": {"agree": 1, "disagree": 0, "too_close_to_tell": 2}, "on_each_pair's_order": {"agree": 2, "disagree": 0, "too_close_to_tell": 1}, "mean_difference": -0.0333, "mean_absolute_difference_as_percent_of_the_mean_size": 43.5, "mean_absolute_difference_in_changes_between_members_as_percent_of_their_mean_size": 20.0}}}, {"quantity": "the reaction energy, in eV", "methods_and_checks": ["Plane-wave PAW DFT, with waves that fade out about a cutoff of 510 eV and end at 561, the one k-point (¼, ¼, ¼) and 0.01 eV of Gaussian smearing. A learned potential proposed each route, and r²SCAN and HSE06 each relaxed its ends and its elastic band, unless a member's note says otherwise. The other hybrids are single points on HSE06's path, and the other functionals on r²SCAN's. Each member has its own lowest route, so the partner atoms can differ, as well as what the series changes. A route has a start and an end. Each is this route's own local minimum, with the reactants or the products side by side, and their lowest form can lie well under it. A site alone was relaxed once from the clean stack's structure, with no search for lower forms. Against 10 measured activation energies of H₂'s reaction with dangling bonds and of the H's loss, with zero-point terms, HSE06 was 0.35 eV off on average (16% of their size). That missed our marks, but beat predicting no change between like cases. The others' mean misses were: HISS 0.36 eV (17%), r²SCAN 0.39 eV (18%). At the Si and Ge of a channel, its barriers counted from H₂ in the gas were on average 0.33 eV too low (21%), and its energies to free an H atom 0.48 eV too high (18%). Some of the measured barriers count from H₂ dissolved in the oxide, which could move that first error by 0.1 eV (6%) either way. Those are all in Si, SiGe, SiC or SiO₂, and no other material's, passivant's or step's energy was checked."], "members": [{"member": "a dangling bond on Si, backed by two C and one O, at H170, 0.7 Å into the 3C-SiC from interface 1, 3C-SiC(001) under SiO₂", "note": "In r²SCAN the end lies under 0.03 eV below the top, and so is hardly a minimum.", "HSE06": 0.65, "HISS": 0.57, "LC-ωPBE": 0.56, "r²SCAN": 0.67, "r²SCAN+rVV10": 0.67, "RPBE": 0.84}, {"member": "a dangling bond on Si, backed by two C and one O, at H171, 0.8 Å into the 3C-SiC from interface 1, 3C-SiC(001) under SiO₂", "note": "In HSE06 an atom over 5 Å away moves by over 0.4 Å between the ends, so the energies may include a change in the stack itself. In r²SCAN another route's start, with the reactants placed otherwise, lies 0.76 eV under this one's, so the barrier from there is that much higher. In r²SCAN another route's end, with the products placed otherwise, lies 0.32 eV under this one's, so the barrier from there is that much higher.", "HSE06": 0.65, "HISS": 0.57, "LC-ωPBE": 0.58, "r²SCAN": 0.67, "r²SCAN+rVV10": 0.68, "RPBE": 0.87}, {"member": "a dangling bond on Si, backed by two C and one O, at H172, 0.8 Å into the 3C-SiC from interface 2, 3C-SiC(001) under SiO₂", "HSE06": 1.14, "HISS": 1.04, "LC-ωPBE": 1.04, "r²SCAN": 1.22, "r²SCAN+rVV10": 1.21, "RPBE": 1.45}], "agreement": {"margin": 0.05, "all methods": {"on_each_member's_sign": {"agree": 3, "disagree": 0}, "on_each_pair's_order": {"agree": 2, "disagree": 0, "too_close_to_tell": 1}}, "HISS against HSE06": {"on_each_member's_sign": {"agree": 3, "disagree": 0}, "on_each_pair's_order": {"agree": 2, "disagree": 0, "too_close_to_tell": 1}, "mean_difference": -0.0867, "mean_absolute_difference_as_percent_of_the_mean_size": 10.7, "mean_absolute_difference_in_changes_between_members_as_percent_of_their_mean_size": 4.1}, "LC-ωPBE against HSE06": {"on_each_member's_sign": {"agree": 3, "disagree": 0}, "on_each_pair's_order": {"agree": 2, "disagree": 0, "too_close_to_tell": 1}, "mean_difference": -0.0867, "mean_absolute_difference_as_percent_of_the_mean_size": 10.7, "mean_absolute_difference_in_changes_between_members_as_percent_of_their_mean_size": 6.1}, "r²SCAN against HSE06": {"on_each_member's_sign": {"agree": 3, "disagree": 0}, "on_each_pair's_order": {"agree": 2, "disagree": 0, "too_close_to_tell": 1}, "mean_difference": 0.04, "mean_absolute_difference_as_percent_of_the_mean_size": 4.9, "mean_absolute_difference_in_changes_between_members_as_percent_of_their_mean_size": 12.2}, "r²SCAN+rVV10 against HSE06": {"on_each_member's_sign": {"agree": 3, "disagree": 0}, "on_each_pair's_order": {"agree": 2, "disagree": 0, "too_close_to_tell": 1}, "mean_difference": 0.04, "mean_absolute_difference_as_percent_of_the_mean_size": 4.9, "mean_absolute_difference_in_changes_between_members_as_percent_of_their_mean_size": 10.2}, "RPBE against HSE06": {"on_each_member's_sign": {"agree": 3, "disagree": 0}, "on_each_pair's_order": {"agree": 2, "disagree": 0, "too_close_to_tell": 1}, "mean_difference": 0.24, "mean_absolute_difference_as_percent_of_the_mean_size": 29.5, "mean_absolute_difference_in_changes_between_members_as_percent_of_their_mean_size": 24.5}}}, {"quantity": "the top's height over the separated reactants, with the site neutral, any molecule in the gas and any carrier at the band edge of 3C-SiC, in eV", "methods_and_checks": ["Plane-wave PAW DFT, with waves that fade out about a cutoff of 510 eV and end at 561, the one k-point (¼, ¼, ¼) and 0.01 eV of Gaussian smearing. A learned potential proposed each route, and r²SCAN and HSE06 each relaxed its ends and its elastic band, unless a member's note says otherwise. The other hybrids are single points on HSE06's path, and the other functionals on r²SCAN's. Each member has its own lowest route, so the partner atoms can differ, as well as what the series changes. A route has a start and an end. Each is this route's own local minimum, with the reactants or the products side by side, and their lowest form can lie well under it. A site alone was relaxed once from the clean stack's structure, with no search for lower forms. Against 10 measured activation energies of H₂'s reaction with dangling bonds and of the H's loss, with zero-point terms, HSE06 was 0.35 eV off on average (16% of their size). That missed our marks, but beat predicting no change between like cases. The others' mean misses were: HISS 0.36 eV (17%), r²SCAN 0.39 eV (18%). At the Si and Ge of a channel, its barriers counted from H₂ in the gas were on average 0.33 eV too low (21%), and its energies to free an H atom 0.48 eV too high (18%). Some of the measured barriers count from H₂ dissolved in the oxide, which could move that first error by 0.1 eV (6%) either way. Those are all in Si, SiGe, SiC or SiO₂, and no other material's, passivant's or step's energy was checked."], "members": [{"member": "a dangling bond on Si, backed by two C and one O, at H170, 0.7 Å into the 3C-SiC from interface 1, 3C-SiC(001) under SiO₂", "note": "In r²SCAN the end lies under 0.03 eV below the top, and so is hardly a minimum.", "HSE06": 1.02, "HISS": 0.93, "LC-ωPBE": 1.0, "r²SCAN": 0.94, "r²SCAN+rVV10": 0.83, "RPBE": 1.51}, {"member": "a dangling bond on Si, backed by two C and one O, at H171, 0.8 Å into the 3C-SiC from interface 1, 3C-SiC(001) under SiO₂", "note": "In HSE06 an atom over 5 Å away moves by over 0.4 Å between the ends, so the energies may include a change in the stack itself. In r²SCAN another route's start, with the reactants placed otherwise, lies 0.76 eV under this one's, so the barrier from there is that much higher. In r²SCAN another route's end, with the products placed otherwise, lies 0.32 eV under this one's, so the barrier from there is that much higher.", "HSE06": 1.54, "HISS": 1.54, "LC-ωPBE": 1.58, "r²SCAN": 1.51, "r²SCAN+rVV10": 1.4, "RPBE": 1.88}, {"member": "a dangling bond on Si, backed by two C and one O, at H172, 0.8 Å into the 3C-SiC from interface 2, 3C-SiC(001) under SiO₂", "HSE06": 1.31, "HISS": 1.24, "LC-ωPBE": 1.3, "r²SCAN": 1.24, "r²SCAN+rVV10": 1.14, "RPBE": 1.72}], "agreement": {"margin": 0.05, "all methods": {"on_each_member's_sign": {"agree": 3, "disagree": 0}, "on_each_pair's_order": {"agree": 3, "disagree": 0}}, "HISS against HSE06": {"on_each_member's_sign": {"agree": 3, "disagree": 0}, "on_each_pair's_order": {"agree": 3, "disagree": 0}, "mean_difference": -0.0533, "mean_absolute_difference_as_percent_of_the_mean_size": 4.1, "mean_absolute_difference_in_changes_between_members_as_percent_of_their_mean_size": 17.3}, "LC-ωPBE against HSE06": {"on_each_member's_sign": {"agree": 3, "disagree": 0}, "on_each_pair's_order": {"agree": 3, "disagree": 0}, "mean_difference": 0.00333, "mean_absolute_difference_as_percent_of_the_mean_size": 1.8, "mean_absolute_difference_in_changes_between_members_as_percent_of_their_mean_size": 11.5}, "r²SCAN against HSE06": {"on_each_member's_sign": {"agree": 3, "disagree": 0}, "on_each_pair's_order": {"agree": 3, "disagree": 0}, "mean_difference": -0.06, "mean_absolute_difference_as_percent_of_the_mean_size": 4.7, "mean_absolute_difference_in_changes_between_members_as_percent_of_their_mean_size": 9.6}, "r²SCAN+rVV10 against HSE06": {"on_each_member's_sign": {"agree": 3, "disagree": 0}, "on_each_pair's_order": {"agree": 3, "disagree": 0}, "mean_difference": -0.167, "mean_absolute_difference_as_percent_of_the_mean_size": 12.9, "mean_absolute_difference_in_changes_between_members_as_percent_of_their_mean_size": 9.6}, "RPBE against HSE06": {"on_each_member's_sign": {"agree": 3, "disagree": 0}, "on_each_pair's_order": {"agree": 3, "disagree": 0}, "mean_difference": 0.413, "mean_absolute_difference_as_percent_of_the_mean_size": 32.0, "mean_absolute_difference_in_changes_between_members_as_percent_of_their_mean_size": 28.8}}}, {"quantity": "the reaction energy between the separated reactants and products, in eV", "methods_and_checks": ["Plane-wave PAW DFT, with waves that fade out about a cutoff of 510 eV and end at 561, the one k-point (¼, ¼, ¼) and 0.01 eV of Gaussian smearing. A learned potential proposed each route, and r²SCAN and HSE06 each relaxed its ends and its elastic band, unless a member's note says otherwise. The other hybrids are single points on HSE06's path, and the other functionals on r²SCAN's. Each member has its own lowest route, so the partner atoms can differ, as well as what the series changes. A route has a start and an end. Each is this route's own local minimum, with the reactants or the products side by side, and their lowest form can lie well under it. A site alone was relaxed once from the clean stack's structure, with no search for lower forms. Against 10 measured activation energies of H₂'s reaction with dangling bonds and of the H's loss, with zero-point terms, HSE06 was 0.35 eV off on average (16% of their size). That missed our marks, but beat predicting no change between like cases. The others' mean misses were: HISS 0.36 eV (17%), r²SCAN 0.39 eV (18%). At the Si and Ge of a channel, its barriers counted from H₂ in the gas were on average 0.33 eV too low (21%), and its energies to free an H atom 0.48 eV too high (18%). Some of the measured barriers count from H₂ dissolved in the oxide, which could move that first error by 0.1 eV (6%) either way. Those are all in Si, SiGe, SiC or SiO₂, and no other material's, passivant's or step's energy was checked."], "members": [{"member": "a dangling bond on Si, backed by two C and one O, at H170, 0.7 Å into the 3C-SiC from interface 1, 3C-SiC(001) under SiO₂", "note": "In r²SCAN the end lies under 0.03 eV below the top, and so is hardly a minimum.", "HSE06": 0.76, "HISS": 0.65, "LC-ωPBE": 0.67, "r²SCAN": 0.89, "r²SCAN+rVV10": 0.86, "RPBE": 1.11}, {"member": "a dangling bond on Si, backed by two C and one O, at H171, 0.8 Å into the 3C-SiC from interface 1, 3C-SiC(001) under SiO₂", "note": "In HSE06 an atom over 5 Å away moves by over 0.4 Å between the ends, so the energies may include a change in the stack itself. In r²SCAN another route's start, with the reactants placed otherwise, lies 0.76 eV under this one's, so the barrier from there is that much higher. In r²SCAN another route's end, with the products placed otherwise, lies 0.32 eV under this one's, so the barrier from there is that much higher.", "HSE06": 1.1, "HISS": 0.98, "LC-ωPBE": 0.99, "r²SCAN": 1.21, "r²SCAN+rVV10": 1.19, "RPBE": 1.46}, {"member": "a dangling bond on Si, backed by two C and one O, at H172, 0.8 Å into the 3C-SiC from interface 2, 3C-SiC(001) under SiO₂", "HSE06": 1.14, "HISS": 1.03, "LC-ωPBE": 1.06, "r²SCAN": 1.28, "r²SCAN+rVV10": 1.25, "RPBE": 1.49}], "agreement": {"margin": 0.05, "all methods": {"on_each_member's_sign": {"agree": 3, "disagree": 0}, "on_each_pair's_order": {"agree": 2, "disagree": 0, "too_close_to_tell": 1}}, "HISS against HSE06": {"on_each_member's_sign": {"agree": 3, "disagree": 0}, "on_each_pair's_order": {"agree": 2, "disagree": 0, "too_close_to_tell": 1}, "mean_difference": -0.113, "mean_absolute_difference_as_percent_of_the_mean_size": 11.3, "mean_absolute_difference_in_changes_between_members_as_percent_of_their_mean_size": 2.6}, "LC-ωPBE against HSE06": {"on_each_member's_sign": {"agree": 3, "disagree": 0}, "on_each_pair's_order": {"agree": 2, "disagree": 0, "too_close_to_tell": 1}, "mean_difference": -0.0933, "mean_absolute_difference_as_percent_of_the_mean_size": 9.3, "mean_absolute_difference_in_changes_between_members_as_percent_of_their_mean_size": 7.9}, "r²SCAN against HSE06": {"on_each_member's_sign": {"agree": 3, "disagree": 0}, "on_each_pair's_order": {"agree": 2, "disagree": 0, "too_close_to_tell": 1}, "mean_difference": 0.127, "mean_absolute_difference_as_percent_of_the_mean_size": 12.7, "mean_absolute_difference_in_changes_between_members_as_percent_of_their_mean_size": 7.9}, "r²SCAN+rVV10 against HSE06": {"on_each_member's_sign": {"agree": 3, "disagree": 0}, "on_each_pair's_order": {"agree": 2, "disagree": 0, "too_close_to_tell": 1}, "mean_difference": 0.1, "mean_absolute_difference_as_percent_of_the_mean_size": 10.0, "mean_absolute_difference_in_changes_between_members_as_percent_of_their_mean_size": 5.3}, "RPBE against HSE06": {"on_each_member's_sign": {"agree": 3, "disagree": 0}, "on_each_pair's_order": {"agree": 2, "disagree": 0, "too_close_to_tell": 1}, "mean_difference": 0.353, "mean_absolute_difference_as_percent_of_the_mean_size": 35.3, "mean_absolute_difference_in_changes_between_members_as_percent_of_their_mean_size": 2.6}}}]}